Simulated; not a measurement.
{"formula": "UBrCl2", "space_group": "Cmcm", "property": "electric field gradients and quadrupole couplings", "method": {"name": "r²SCAN+rVV10", "program": "dft", "known_error": "In our tests on 74 crystals, none a known magnet or with a U, 83 quadrupole couplings lay typically 10% from the measured ones, but small ones can be far off, and in four salts with nearly degenerate d orbitals Fe's Mössbauer splittings were mostly 1.6 to 3 times too large."}, "notes": ["The gradients are for atoms at rest. Vzz is the tensor's principal value of largest size. A coupling is the size of eQVzz/h, for the isotope's tabulated quadrupole moment Q (Stone, IAEA, INDC(NDS)-0833, 2021).", "Spin–orbit coupling is left out, which can move the gradients at and beside U. In our tests it moved some heavy elements' by next to nothing, and Bi's in Bi₂Se₃ by over half.", "The remaining notes are on the crystal's structure and ground state.", "A partly filled 5f shell has several states in r²SCAN, and a calculation can end in one that is up to 0.1 eV per atom above the lowest, with another gap and another ranking of the magnetic orders.", "The ground state's moments on uranium are the spins alone, without the orbital moments that spin–orbit coupling brings. The real moments on uranium, and their order, may be quite different, or they may vanish.", "r²SCAN puts the filled 5f levels of uranium too high and the empty ones too low, so the real gap may be much wider than r²SCAN's, as it was by 1.5 to 2 eV in our tests of three dioxides.", "With spin–orbit coupling a gap in r²SCAN+rVV10 is usually too narrow, so it needn't be nearer the real one than the gap without.", "r²SCAN+rVV10 can choose the wrong magnetic order, or give one to a crystal that really has none."], "caution": "The crystal's structure or ground state is in some doubt; see the notes after the results.", "structure": {"cell": {"a": 4.255, "b": 11.141, "c": 8.639}, "sites": [["U", "4c", 0, 0.2545, 0.25], ["Br", "4c", 0, 0.5623, 0.25], ["Cl", "8f", 0, 0.1478, 0.5613]], "relaxed_in": "r²SCAN+rVV10", "starting_structure": "a calculated one from the Alexandria database"}, "values": {"sites": {"U": {"Vzz_1e21_V_per_m2": null}, "Br": {"Vzz_1e21_V_per_m2": -16.5, "asymmetry": 0.51, "isotope": "79Br", "quadrupole_coupling_size_MHz": 123, "highest_NQR_line_MHz": 64.1}, "Cl": {"Vzz_1e21_V_per_m2": -4.97, "asymmetry": 0.45, "isotope": "35Cl", "quadrupole_coupling_size_MHz": 9.82, "highest_NQR_line_MHz": 5.07}}}, "ground_state": {"method": "r²SCAN+rVV10", "program": "dft", "energy_above_hull_meV_per_atom": 9, "magnetic_order": "antiferromagnetic"}, "notes_on_the_results": {"notes": ["In 10²¹ V/m², Vzz comes out as +14.6 (asymmetry 0.60) at U. That isn't given as a value, since the f shell may be partly filled, and this calculation can't be relied on for which of its orbitals are filled.", "By Löwdin's projections, Cl's p orbital along the axis of Vzz holds 1.85 electrons, and the two across it 1.76 each on average. These counts move charge from anions to cations, so they compare only between sites with like neighbours, and to about 0.03 electron. In our tests an imbalance of under 0.2 electron followed the gradient poorly.", "The gradients are those of the magnetic state, whose order, uneven filling of the orbitals or slight distortion can give a site a gradient or an asymmetry that the structure's symmetry forbids. Where it makes a site's atoms differ, the largest is given. Vzz runs from −4.97 to −4.76 at Cl. An NQR line leaves out the hyperfine field of that order, which would split it.", "The remaining notes are on the crystal's structure and ground state.", "The crystal's relaxation moved far from the starting structure.", "The crystal's strongest bonds, judged by their lengths, formed layers before its relaxation, and now form a three-dimensional network.", "In its magnetic order, a distortion shifts atoms by up to 0.03 Å, which is averaged out in the structure that is given.", "The ground state's band edges weren't searched for again with spin–orbit coupling, so its gap with that may be too wide."]}, "run_times": {"this_property": ["r²SCAN+rVV10 single point with electric field gradients, with its SCF unconverged, 2 runs (32 atoms, 96 k-points, spin-polarised): 19 to 43 min each on 16 vCPUs.", "r²SCAN+rVV10 single point with electric field gradients (32 atoms, 96 k-points, spin-polarised): 61 min on 32 vCPUs (Intel Xeon).", "r²SCAN+rVV10 single point, with its SCF unconverged (32 atoms, 96 k-points, spin-polarised): 14 min on 16 vCPUs (AMD EPYC).", "r²SCAN+rVV10 single point (32 atoms, 96 k-points, spin-polarised): 89 min on 32 vCPUs (Intel Xeon).", "Together these used 100 vCPU-hours."]}}